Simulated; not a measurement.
{"material": "VZn₃ on F-terminated diamond(001)", "family": "contacts to diamond", "design": {"semiconductor": "diamond", "face": "(001)", "contact": "VZn3", "termination": "F"}, "name": "VZn₃ on F-terminated diamond(001)", "semiconductor": "diamond", "semiconductor_face": "(001)", "contact": "VZn3", "contact_structure": "relaxed from COD 1527225", "contact_space_group": "Pm-3m", "spin": "none, so any magnetic order is left out", "terminating_element": "F", "segregated_element": null, "method": "Periodic cells of alternating semiconductor and contact, each with two interfaces and its own orientation of the contact, which takes the strain. The learned potential PET-MAD chose each cell's endings and arrangement. Our DFT code then relaxed all but the semiconductor's middle in r²SCAN (PAW, 480 eV). A barrier joins r²SCAN's Fermi level to the bulk's HSE06 band edges through the electrostatic potential in that middle, with spin–orbit coupling in the valence edge. It and the interface energy are means of the cell's two interfaces. The interface energy is against the bulk semiconductor and the strained contact, whose strain energy is the learned potential's, at the chemical potentials given, which are in the middle of any range that is left free, and against the pure element for any added atoms. That with no reservoir has each cell at the potentials that favour it least, of those that the two crystals allow. A relaxation has settled once its forces are under 0.12 eV/Å and the next step promises under 0.03 eV, or once they are under 0.35 eV/Å and two steps have gained under 0.03 eV.", "check_against_measurements": {"summary": "This method failed its comparison with measurements on such contacts. Against published hole barriers of 38 contacts on bare or terminated diamond, it was 0.62 eV off (root mean square), and 0.31 eV too high on average. The difference between two contacts or terminations was 0.66 eV off, which ties with the 0.67 eV of predicting none. Compounds and interface energies are unchecked. That comparison came before terminated faces were made to keep their order, and a rerun of most of those cases was no better. The calculated gap is 5.30 eV, against a measured 5.47 (as quoted by Baumann and Nemanich, Journal of Applied Physics 83, 2072, 1998). So these values are this method's, and aren't known to be a real contact's.", "properties": {}}, "notes": ["the interface energy includes the added atoms' binding, against their own gas or crystal, so it can be negative", "every interface is clean and at 0 K; the search lets the outer 3 to 4 Å of each crystal mix, which for a reactive metal can take up most or all of the contact, as that may be only 11 Å thick", "the search is short and can miss the lowest arrangement, and the barriers have no image lowering or band bending", "the k-mesh is shifted to leave out the zone's centre, so states at a band's very edge aren't sampled; a negative barrier means that the Fermi level lies in the band, and its size is rough", "VASP supplied the band edges' small steps from the k-mesh to the true extrema, and the spin–orbit shift", "each face has one terminating atom for each of its outer atoms, and the search favoured arrangements that keep that layer on it under the contact"], "electron_barrier_eV": 1.21, "hole_barrier_eV": 4.09, "hse06_band_gap_eV": 5.3, "interface_energy_J_per_m2": -2.67, "interface_energy_with_no_reservoir_J_per_m2": -2.61, "values_are": "means over the cells", "cells_without_a_result": 0, "barrier_standard_error_eV": 0.16, "barrier_standard_error_is": "from the 0.23 eV by which such a contact's cells usually scatter", "chemical_potentials_against_the_elements_eV": {"C": 0.0, "V": -0.17, "Zn": -0.06}, "cells": [{"contact_face": "(110)", "contact_strains_percent": [-0.1, -5.8], "area_angstrom2": 38.0, "formula": "C132F12V10Zn34", "electron_barrier_eV": 1.07, "hole_barrier_eV": 4.23, "interface_energy_J_per_m2": -2.63, "k_mesh": [6, 4, 1], "largest_force_eV_per_angstrom": 0.263, "relaxation_settled": true, "thickest_mixed_layer_angstrom": 0.0, "contact_atoms": 44, "contact_atoms_over_3.6_angstrom_from_the_semiconductors": 44, "structure_from_the_learned_potential": {"lattice_angstrom": [[5.035, 0.0, 0.0], [0.0, 7.553, 0.0], [2.545, -2.542, 39.855]], "species": ["Zn", "Zn", "Zn", "Zn", "V", "V", "Zn", "Zn", "Zn", "Zn", "Zn", "Zn", "F", "F", "F", "F", "F", "F", "C", "C", "C", "C", "C", "C", "C", "C", "C", "C", "C", "C", "C", "C", "C", "C", "C", "C", "C", "C", "C", "C", "C", "C", "C", "C", "C", "C", "C", "C", "C", "C", "C", "C", "C", "C", "C", "C", "C", "C", "C", "C", "C", "C", "C", "C", "C", "C", "C", "C", "C", "C", "C", "C", "C", "C", "C", "C", "C", "C", "C", "C", "C", "C", "C", "C", "C", "C", "C", "C", "C", "C", "C", "C", "C", "C", "C", "C", "C", "C", "C", "C", "C", "C", "C", "C", "C", "C", "C", "C", "C", "C", "C", "C", "C", "C", "C", "C", "C", "C", "C", "C", "C", "C", "C", "C", "C", "C", "C", "C", "C", "C", "C", "C", "C", "C", "C", "C", "C", "C", "C", "C", "C", "C", "C", "C", "C", "C", "C", "C", "C", "C", "F", "F", "F", "F", "F", "F", "Zn", "Zn", "Zn", "Zn", "Zn", "Zn", "V", "V", "Zn", "Zn", "Zn", "Zn", "V", "V", "Zn", "Zn", "Zn", "Zn", "Zn", "Zn", "V", "V", "Zn", "Zn", "Zn", "Zn", "Zn", "Zn", "V", "V", "Zn", "Zn"], "cartesian_positions_angstrom": [[3.794, 3.161, -15.452], [3.794, 6.93, -15.452], [1.256, 3.162, -15.452], [1.256, 6.931, -15.452], [2.523, 1.269, -14.16], [2.523, 5.046, -14.141], [0.005, 1.269, -13.92], [0.005, 5.046, -13.88], [3.747, 3.149, -12.755], [3.747, 6.942, -12.754], [1.298, 3.148, -12.753], [1.298, 6.941, -12.752], [1.246, 3.795, -10.104], [3.796, 3.779, -10.104], [3.792, 6.289, -10.1], [1.24, 6.297, -10.106], [1.248, 1.256, -10.092], [3.798, 1.263, -10.087], [3.332, 3.779, -8.814], [1.715, 3.781, -8.812], [1.712, 1.26, -8.808], [3.33, 6.296, -8.813], [3.326, 1.26, -8.808], [1.706, 6.3, -8.817], [3.705, 5.037, -8.018], [1.338, 5.038, -8.021], [1.338, 0.004, -8.02], [1.342, 2.518, -8.022], [3.697, 2.522, -8.019], [3.698, 7.557, -8.018], [5.041, 5.038, -7.203], [5.037, 7.551, -7.205], [5.04, 2.519, -7.207], [2.521, 5.037, -7.032], [2.518, 2.52, -7.035], [2.518, 0.001, -7.033], [5.037, 6.295, -6.278], [5.037, 3.782, -6.281], [5.038, 1.259, -6.277], [2.52, 6.294, -6.175], [2.519, 3.78, -6.178], [2.516, 1.258, -6.179], [3.791, 6.296, -5.335], [1.248, 3.776, -5.338], [1.245, 6.296, -5.338], [3.792, 3.779, -5.336], [3.79, 1.263, -5.336], [1.248, 1.264, -5.338], [1.247, 5.038, -4.448], [3.79, 5.037, -4.451], [3.793, 7.554, -4.453], [3.788, 2.52, -4.451], [1.247, 7.558, -4.452], [1.24, 2.522, -4.452], [2.518, 0.0, -3.561], [2.518, 2.518, -3.561], [2.518, 5.036, -3.561], [0.0, 0.0, -3.561], [0.0, 2.518, -3.561], [0.0, 5.036, -3.561], [2.518, 1.259, -2.67], [2.518, 3.777, -2.67], [2.518, 6.294, -2.67], [0.0, 1.259, -2.67], [0.0, 3.777, -2.67], [5.036, 6.294, -2.67], [3.777, 6.294, -1.78], [3.777, 1.259, -1.78], [3.777, 3.777, -1.78], [1.259, 6.294, -1.78], [1.259, 1.259, -1.78], [1.259, 3.777, -1.78], [3.777, 7.553, -0.89], [3.777, 2.518, -0.89], [3.777, 5.036, -0.89], [1.259, 7.553, -0.89], [1.259, 2.518, -0.89], [1.259, 5.036, -0.89], [0.0, 5.036, 0.0], [0.0, 0.0, 0.0], [0.0, 2.518, 0.0], [2.518, 5.036, 0.0], [2.518, 0.0, 0.0], [2.518, 2.518, 0.0], [0.0, 6.294, 0.89], [0.0, 1.259, 0.89], [0.0, 3.777, 0.89], [2.518, 6.294, 0.89], [2.518, 1.259, 0.89], [2.518, 3.777, 0.89], [1.259, 3.777, 1.78], [1.259, 6.294, 1.78], [1.259, 1.259, 1.78], [3.777, 3.777, 1.78], [3.777, 6.294, 1.78], [3.777, 1.259, 1.78], [1.259, 5.036, 2.67], [1.259, 7.553, 2.67], [1.259, 2.518, 2.67], [3.777, 5.036, 2.67], [3.777, 7.553, 2.67], [3.777, 2.518, 2.67], [2.518, 2.518, 3.561], [2.518, 5.036, 3.561], [2.518, 0.0, 3.561], [5.036, 2.518, 3.561], [5.036, 5.036, 3.561], [5.036, 0.0, 3.561], [2.519, 3.777, 4.441], [2.517, 1.26, 4.442], [2.516, 6.294, 4.442], [5.035, 1.257, 4.455], [-0.0, 6.294, 4.452], [5.035, 3.776, 4.455], [1.274, 1.258, 5.34], [3.761, 6.292, 5.334], [3.761, 1.261, 5.34], [1.275, 3.776, 5.339], [3.761, 3.775, 5.338], [1.272, 6.292, 5.336], [1.272, 2.517, 6.224], [3.761, 7.551, 6.22], [3.761, 2.519, 6.226], [1.272, -0.002, 6.225], [3.757, 5.034, 6.223], [1.273, 5.036, 6.227], [5.033, -0.0, 7.06], [5.032, 5.036, 7.062], [0.002, 2.52, 7.066], [2.514, 2.514, 7.168], [2.515, 5.036, 7.17], [2.518, -0.001, 7.164], [5.032, 6.296, 7.922], [5.029, 3.782, 7.922], [0.002, 1.255, 7.92], [2.513, 3.775, 8.094], [2.51, 6.295, 8.093], [2.515, 1.256, 8.094], [1.176, 6.295, 8.911], [3.847, 6.294, 8.908], [1.174, 3.775, 8.904], [3.85, 3.776, 8.907], [1.179, 1.259, 8.909], [3.853, 1.26, 8.904], [4.218, 2.517, 9.7], [0.805, 5.031, 9.695], [0.803, 7.553, 9.701], [4.22, 7.555, 9.699], [0.807, 2.519, 9.7], [4.225, 5.035, 9.695], [3.756, 2.518, 10.982], [1.279, 5.041, 10.982], [1.259, 7.544, 11.006], [1.276, 2.514, 10.984], [3.735, 7.559, 10.985], [3.763, 5.047, 10.986], [3.846, 0.623, 13.609], [3.846, 4.383, 13.609], [1.262, 0.626, 13.612], [1.262, 4.384, 13.613], [2.554, 6.281, 14.753], [2.554, 2.504, 14.78], [0.037, 6.282, 14.998], [0.036, 2.505, 15.019], [3.805, 0.613, 16.309], [3.805, 4.398, 16.309], [1.304, 0.612, 16.31], [1.304, 4.397, 16.31], [2.553, 2.504, 17.631], [2.553, 6.281, 17.636], [0.034, 2.505, 17.663], [0.034, 6.282, 17.658], [3.809, 0.617, 19.004], [3.809, 4.393, 19.004], [1.297, 0.617, 19.004], [1.297, 4.393, 19.004], [0.034, 2.504, 20.358], [0.034, 6.281, 20.355], [2.551, 2.505, 20.356], [2.551, 6.282, 20.358], [1.295, 0.617, 21.708], [1.295, 4.394, 21.708], [3.81, 0.616, 21.709], [3.81, 4.394, 21.709], [2.552, 2.504, 23.076], [2.552, 6.281, 23.081], [0.032, 2.505, 23.054], [0.032, 6.281, 23.05]]}, "structure_relaxed_in_r2scan": {"lattice_angstrom": [[5.035, 0.0, 0.0], [0.0, 7.553, 0.0], [2.492, -2.585, 40.976]], "species": ["Zn", "Zn", "Zn", "Zn", "V", "V", "Zn", "Zn", "Zn", "Zn", "Zn", "Zn", "F", "F", "F", "F", "F", "F", "C", "C", "C", "C", "C", "C", "C", "C", "C", "C", "C", "C", "C", "C", "C", "C", "C", "C", "C", "C", "C", "C", "C", "C", "C", "C", "C", "C", "C", "C", "C", "C", "C", "C", "C", "C", "C", "C", "C", "C", "C", "C", "C", "C", "C", "C", "C", "C", "C", "C", "C", "C", "C", "C", "C", "C", "C", "C", "C", "C", "C", "C", "C", "C", "C", "C", "C", "C", "C", "C", "C", "C", "C", "C", "C", "C", "C", "C", "C", "C", "C", "C", "C", "C", "C", "C", "C", "C", "C", "C", "C", "C", "C", "C", "C", "C", "C", "C", "C", "C", "C", "C", "C", "C", "C", "C", "C", "C", "C", "C", "C", "C", "C", "C", "C", "C", "C", "C", "C", "C", "C", "C", "C", "C", "C", "C", "C", "C", "C", "C", "C", "C", "F", "F", "F", "F", "F", "F", "Zn", "Zn", "Zn", "Zn", "Zn", "Zn", "V", "V", "Zn", "Zn", "Zn", "Zn", "V", "V", "Zn", "Zn", "Zn", "Zn", "Zn", "Zn", "V", "V", "Zn", "Zn", "Zn", "Zn", "Zn", "Zn", "V", "V", "Zn", "Zn"], "cartesian_positions_angstrom": [[3.8, 3.206, -16.067], [3.8, 6.976, -16.066], [1.266, 3.206, -16.067], [1.266, 6.976, -16.066], [2.533, 1.313, -14.77], [2.533, 5.092, -14.758], [0.016, 1.313, -14.496], [0.015, 5.091, -14.447], [3.756, 3.192, -13.409], [3.755, 6.988, -13.404], [1.31, 3.191, -13.411], [1.31, 6.988, -13.405], [1.25, 3.774, -10.1], [3.778, 3.776, -10.098], [3.778, 6.292, -10.096], [1.249, 6.293, -10.101], [1.25, 1.259, -10.105], [3.779, 1.258, -10.097], [3.328, 3.776, -8.824], [1.706, 3.775, -8.829], [1.703, 1.259, -8.833], [3.325, 6.294, -8.823], [3.327, 1.258, -8.825], [1.703, 6.293, -8.829], [3.697, 5.035, -8.02], [1.337, 5.034, -8.024], [1.338, -0.0, -8.024], [1.338, 2.517, -8.024], [3.698, 2.517, -8.022], [3.699, 7.552, -8.02], [5.036, 5.035, -7.209], [5.037, 7.552, -7.208], [5.036, 2.518, -7.21], [2.515, 5.034, -7.036], [2.518, 2.516, -7.038], [2.517, -0.001, -7.037], [5.035, 6.294, -6.282], [5.036, 3.775, -6.283], [5.034, 1.258, -6.284], [2.516, 6.293, -6.18], [2.519, 3.774, -6.181], [2.517, 1.257, -6.181], [3.789, 6.293, -5.342], [1.246, 3.775, -5.342], [1.244, 6.293, -5.341], [3.791, 3.776, -5.342], [3.789, 1.257, -5.342], [1.244, 1.258, -5.343], [1.248, 5.034, -4.45], [3.788, 5.034, -4.45], [3.789, 7.55, -4.449], [3.79, 2.517, -4.45], [1.246, 7.552, -4.45], [1.246, 2.516, -4.45], [2.518, 0.0, -3.561], [2.518, 2.518, -3.561], [2.518, 5.036, -3.561], [0.0, 0.0, -3.561], [0.0, 2.518, -3.561], [0.0, 5.036, -3.561], [2.518, 1.259, -2.67], [2.518, 3.777, -2.67], [2.518, 6.294, -2.67], [0.0, 1.259, -2.67], [0.0, 3.777, -2.67], [5.036, 6.294, -2.67], [3.777, 6.294, -1.78], [3.777, 1.259, -1.78], [3.777, 3.777, -1.78], [1.259, 6.294, -1.78], [1.259, 1.259, -1.78], [1.259, 3.777, -1.78], [3.777, 7.553, -0.89], [3.777, 2.518, -0.89], [3.777, 5.036, -0.89], [1.259, 7.553, -0.89], [1.259, 2.518, -0.89], [1.259, 5.036, -0.89], [0.0, 5.036, 0.0], [0.0, 0.0, 0.0], [0.0, 2.518, 0.0], [2.518, 5.036, 0.0], [2.518, 0.0, 0.0], [2.518, 2.518, 0.0], [0.0, 6.294, 0.89], [0.0, 1.259, 0.89], [0.0, 3.777, 0.89], [2.518, 6.294, 0.89], [2.518, 1.259, 0.89], [2.518, 3.777, 0.89], [1.259, 3.777, 1.78], [1.259, 6.294, 1.78], [1.259, 1.259, 1.78], [3.777, 3.777, 1.78], [3.777, 6.294, 1.78], [3.777, 1.259, 1.78], [1.259, 5.036, 2.67], [1.259, 7.553, 2.67], [1.259, 2.518, 2.67], [3.777, 5.036, 2.67], [3.777, 7.553, 2.67], [3.777, 2.518, 2.67], [2.518, 2.518, 3.561], [2.518, 5.036, 3.561], [2.518, 0.0, 3.561], [5.036, 2.518, 3.561], [5.036, 5.036, 3.561], [5.036, 0.0, 3.561], [2.518, 3.777, 4.448], [2.518, 1.259, 4.448], [2.517, 6.294, 4.448], [5.036, 1.258, 4.456], [0.0, 6.295, 4.457], [5.036, 3.777, 4.456], [1.272, 1.258, 5.342], [3.762, 6.294, 5.343], [3.763, 1.259, 5.341], [1.272, 3.777, 5.343], [3.763, 3.777, 5.342], [1.272, 6.293, 5.343], [1.274, 2.517, 6.232], [3.762, 7.554, 6.233], [3.762, 2.518, 6.234], [1.273, -0.0, 6.233], [3.762, 5.036, 6.234], [1.274, 5.035, 6.234], [5.035, 0.001, 7.073], [5.035, 5.034, 7.073], [0.0, 2.517, 7.073], [2.517, 2.518, 7.175], [2.518, 5.033, 7.177], [2.518, 0.001, 7.175], [5.035, 6.294, 7.928], [5.036, 3.776, 7.928], [0.0, 1.259, 7.929], [2.516, 3.774, 8.101], [2.516, 6.294, 8.098], [2.516, 1.26, 8.099], [1.179, 6.294, 8.916], [3.853, 6.296, 8.915], [1.18, 3.773, 8.914], [3.854, 3.778, 8.912], [1.18, 1.26, 8.913], [3.853, 1.26, 8.911], [4.224, 2.518, 9.715], [0.811, 5.032, 9.72], [0.808, 7.554, 9.718], [4.223, 7.557, 9.719], [0.809, 2.517, 9.72], [4.225, 5.035, 9.717], [3.769, 2.518, 10.982], [1.268, 5.032, 10.989], [1.264, 7.554, 10.989], [1.261, 2.518, 10.99], [3.766, 7.553, 10.99], [3.771, 5.039, 10.989], [3.799, 0.608, 14.158], [3.799, 4.405, 14.16], [1.207, 0.608, 14.157], [1.207, 4.405, 14.157], [2.502, 6.283, 15.232], [2.503, 2.506, 15.185], [-0.015, 6.283, 15.515], [-0.014, 2.506, 15.498], [3.755, 0.622, 16.808], [3.755, 4.391, 16.809], [1.254, 0.622, 16.808], [1.254, 4.391, 16.808], [2.505, 2.507, 18.111], [2.505, 6.283, 18.107], [-0.012, 2.506, 18.155], [-0.012, 6.283, 18.16], [3.762, 0.618, 19.503], [3.762, 4.395, 19.503], [1.25, 0.619, 19.503], [1.25, 4.395, 19.503], [-0.011, 2.507, 20.857], [-0.011, 6.283, 20.858], [2.506, 2.507, 20.858], [2.507, 6.283, 20.856], [1.251, 0.619, 22.212], [1.251, 4.395, 22.212], [3.762, 0.619, 22.212], [3.762, 4.395, 22.212], [2.507, 2.507, 23.607], [2.507, 6.283, 23.605], [-0.011, 2.507, 23.559], [-0.011, 6.283, 23.556]]}}, {"contact_face": "(100)", "contact_strains_percent": [-5.8, -5.8], "area_angstrom2": 25.4, "formula": "C80F8V6Zn22", "electron_barrier_eV": 1.35, "hole_barrier_eV": 3.95, "interface_energy_J_per_m2": -2.71, "k_mesh": [6, 6, 1], "largest_force_eV_per_angstrom": 0.239, "relaxation_settled": true, "thickest_mixed_layer_angstrom": 0.0, "contact_atoms": 28, "contact_atoms_over_3.6_angstrom_from_the_semiconductors": 28, "structure_from_the_learned_potential": {"lattice_angstrom": [[5.035, 0.0, 0.0], [0.0, 5.035, 0.0], [1.116, -2.529, 38.208]], "species": ["V", "Zn", "Zn", "V", "Zn", "Zn", "Zn", "Zn", "F", "F", "F", "F", "C", "C", "C", "C", "C", "C", "C", "C", "C", "C", "C", "C", "C", "C", "C", "C", "C", "C", "C", "C", "C", "C", "C", "C", "C", "C", "C", "C", "C", "C", "C", "C", "C", "C", "C", "C", "C", "C", "C", "C", "C", "C", "C", "C", "C", "C", "C", "C", "C", "C", "C", "C", "C", "C", "C", "C", "C", "C", "C", "C", "C", "C", "C", "C", "C", "C", "C", "C", "C", "C", "C", "C", "C", "C", "C", "C", "C", "C", "C", "C", "F", "F", "F", "F", "Zn", "Zn", "Zn", "Zn", "V", "Zn", "Zn", "V", "Zn", "Zn", "Zn", "Zn", "V", "V", "Zn", "Zn", "Zn", "Zn", "Zn", "Zn"], "cartesian_positions_angstrom": [[3.761, 1.872, -15.522], [1.265, 0.716, -15.364], [1.266, 3.232, -15.333], [3.818, 4.606, -15.314], [0.236, 1.922, -13.231], [2.832, 3.216, -13.23], [2.725, 0.718, -13.19], [0.409, 4.444, -13.043], [3.774, 1.264, -10.104], [1.282, 1.27, -10.09], [3.782, 3.778, -10.103], [1.27, 3.786, -10.094], [4.228, 1.252, -8.818], [4.232, 3.774, -8.819], [0.809, 1.258, -8.814], [0.808, 3.778, -8.815], [3.86, 5.031, -8.02], [3.86, 2.517, -8.02], [1.174, 5.034, -8.018], [1.172, 2.518, -8.015], [2.517, 5.03, -7.209], [2.516, 2.514, -7.207], [5.032, 2.516, -7.031], [-0.001, 0.005, -7.03], [2.514, 1.257, -6.281], [2.515, 3.774, -6.279], [5.032, 1.259, -6.173], [5.032, 3.776, -6.177], [1.27, 3.777, -5.339], [3.761, 3.775, -5.34], [1.268, 1.26, -5.339], [3.759, 1.256, -5.34], [1.273, 5.037, -4.45], [1.272, 2.517, -4.449], [3.763, 2.515, -4.449], [3.762, 5.034, -4.449], [2.518, 2.518, -3.561], [2.518, 0.0, -3.561], [0.0, 2.518, -3.561], [0.0, 0.0, -3.561], [2.518, 3.777, -2.67], [2.518, 1.259, -2.67], [0.0, 3.777, -2.67], [0.0, 1.259, -2.67], [3.777, 1.259, -1.78], [3.777, 3.777, -1.78], [1.259, 1.259, -1.78], [1.259, 3.777, -1.78], [3.777, 2.518, -0.89], [3.777, 5.036, -0.89], [1.259, 2.518, -0.89], [1.259, 5.036, -0.89], [0.0, 0.0, 0.0], [0.0, 2.518, 0.0], [2.518, 0.0, 0.0], [2.518, 2.518, 0.0], [0.0, 1.259, 0.89], [0.0, 3.777, 0.89], [2.518, 1.259, 0.89], [2.518, 3.777, 0.89], [1.259, 3.777, 1.78], [1.259, 1.259, 1.78], [3.777, 3.777, 1.78], [3.777, 1.259, 1.78], [1.259, 0.0, 2.67], [1.259, 2.518, 2.67], [3.777, 0.0, 2.67], [3.777, 2.518, 2.67], [2.518, 2.518, 3.561], [2.518, 0.0, 3.561], [5.036, 2.518, 3.561], [5.036, 0.0, 3.561], [2.526, 3.775, 4.452], [5.028, 3.776, 4.45], [2.529, 1.26, 4.45], [5.028, 1.259, 4.449], [1.26, 3.774, 5.294], [1.26, 1.258, 5.292], [3.778, 3.776, 5.389], [3.78, 1.259, 5.386], [1.261, 2.514, 6.151], [1.258, 0.0, 6.15], [3.768, 5.036, 6.312], [3.778, 2.516, 6.317], [0.082, 2.518, 7.135], [2.438, 2.518, 7.135], [0.075, 5.036, 7.127], [2.433, 5.034, 7.14], [2.06, 1.261, 7.927], [0.449, 1.255, 7.925], [0.445, 3.78, 7.926], [2.058, 3.774, 7.931], [5.013, 1.266, 9.206], [2.529, 1.258, 9.208], [2.522, 3.781, 9.216], [5.014, 3.774, 9.205], [4.044, 4.533, 12.117], [1.31, 3.199, 12.265], [1.415, 0.704, 12.283], [3.843, 2.022, 12.311], [2.417, 4.4, 14.367], [-0.138, 0.702, 14.392], [-0.14, 3.214, 14.425], [2.353, 2.006, 14.588], [3.597, 0.669, 16.592], [1.152, 3.244, 16.619], [3.6, 3.234, 16.622], [1.15, 0.679, 16.596], [2.376, 1.94, 18.654], [-0.142, 4.475, 18.605], [-0.143, 1.951, 18.544], [2.374, 4.466, 18.718], [3.669, 0.7, 20.668], [1.089, 3.189, 20.634], [3.671, 3.171, 20.638], [1.08, 0.716, 20.672]]}, "structure_relaxed_in_r2scan": {"lattice_angstrom": [[5.035, 0.0, 0.0], [0.0, 5.035, 0.0], [1.091, -2.539, 39.015]], "species": ["V", "Zn", "Zn", "V", "Zn", "Zn", "Zn", "Zn", "F", "F", "F", "F", "C", "C", "C", "C", "C", "C", "C", "C", "C", "C", "C", "C", "C", "C", "C", "C", "C", "C", "C", "C", "C", "C", "C", "C", "C", "C", "C", "C", "C", "C", "C", "C", "C", "C", "C", "C", "C", "C", "C", "C", "C", "C", "C", "C", "C", "C", "C", "C", "C", "C", "C", "C", "C", "C", "C", "C", "C", "C", "C", "C", "C", "C", "C", "C", "C", "C", "C", "C", "C", "C", "C", "C", "C", "C", "C", "C", "C", "C", "C", "C", "F", "F", "F", "F", "Zn", "Zn", "Zn", "Zn", "V", "Zn", "Zn", "V", "Zn", "Zn", "Zn", "Zn", "V", "V", "Zn", "Zn", "Zn", "Zn", "Zn", "Zn"], "cartesian_positions_angstrom": [[3.798, 1.977, -15.916], [1.277, 0.706, -15.785], [1.276, 3.216, -15.783], [3.813, 4.49, -15.771], [0.286, 1.929, -13.656], [2.763, 3.197, -13.644], [2.758, 0.696, -13.64], [0.398, 4.449, -13.555], [3.777, 1.262, -10.096], [1.261, 1.262, -10.095], [3.771, 3.79, -10.094], [1.258, 3.783, -10.087], [4.223, 1.259, -8.825], [4.22, 3.777, -8.825], [0.808, 1.261, -8.829], [0.803, 3.774, -8.82], [3.853, 5.036, -8.022], [3.848, 2.518, -8.023], [1.174, 5.037, -8.025], [1.18, 2.516, -8.021], [2.512, 5.034, -7.216], [2.514, 2.517, -7.204], [5.032, 2.523, -7.039], [-0.002, 0.001, -7.033], [2.519, 1.253, -6.287], [2.518, 3.78, -6.284], [5.035, 1.264, -6.182], [5.033, 3.778, -6.179], [1.271, 3.777, -5.342], [3.762, 3.776, -5.341], [1.273, 1.259, -5.345], [3.762, 1.258, -5.343], [1.272, 5.037, -4.451], [1.271, 2.517, -4.451], [3.765, 2.516, -4.45], [3.764, 5.036, -4.45], [2.518, 2.518, -3.561], [2.518, 0.0, -3.561], [0.0, 2.518, -3.561], [0.0, 0.0, -3.561], [2.518, 3.777, -2.67], [2.518, 1.259, -2.67], [0.0, 3.777, -2.67], [0.0, 1.259, -2.67], [3.777, 1.259, -1.78], [3.777, 3.777, -1.78], [1.259, 1.259, -1.78], [1.259, 3.777, -1.78], [3.777, 2.518, -0.89], [3.777, 5.036, -0.89], [1.259, 2.518, -0.89], [1.259, 5.036, -0.89], [0.0, 0.0, 0.0], [0.0, 2.518, 0.0], [2.518, 0.0, 0.0], [2.518, 2.518, 0.0], [0.0, 1.259, 0.89], [0.0, 3.777, 0.89], [2.518, 1.259, 0.89], [2.518, 3.777, 0.89], [1.259, 3.777, 1.78], [1.259, 1.259, 1.78], [3.777, 3.777, 1.78], [3.777, 1.259, 1.78], [1.259, 0.0, 2.67], [1.259, 2.518, 2.67], [3.777, 0.0, 2.67], [3.777, 2.518, 2.67], [2.518, 2.518, 3.561], [2.518, 0.0, 3.561], [5.036, 2.518, 3.561], [5.036, 0.0, 3.561], [2.525, 3.776, 4.451], [5.026, 3.776, 4.451], [2.527, 1.259, 4.45], [5.027, 1.259, 4.45], [1.258, 3.776, 5.296], [1.259, 1.256, 5.293], [3.775, 3.776, 5.391], [3.777, 1.259, 5.391], [1.257, 2.515, 6.148], [1.257, 0.0, 6.152], [3.774, 5.035, 6.32], [3.774, 2.518, 6.321], [0.076, 2.519, 7.132], [2.437, 2.518, 7.134], [0.075, 5.039, 7.134], [2.439, 5.034, 7.136], [2.068, 1.259, 7.937], [0.448, 1.262, 7.937], [0.445, 3.778, 7.937], [2.066, 3.776, 7.94], [5.03, 1.264, 9.207], [2.518, 1.258, 9.208], [2.51, 3.776, 9.216], [5.029, 3.775, 9.205], [4.005, 4.549, 12.517], [1.324, 3.257, 12.597], [1.333, 0.757, 12.604], [3.887, 2.034, 12.617], [2.385, 4.485, 14.72], [-0.153, 0.733, 14.737], [-0.152, 3.243, 14.74], [2.367, 1.966, 14.871], [3.595, 0.659, 16.945], [1.143, 3.253, 16.93], [3.593, 3.23, 16.948], [1.142, 0.68, 16.931], [2.361, 1.962, 18.99], [-0.158, 4.472, 18.972], [-0.156, 1.956, 18.878], [2.361, 4.48, 19.082], [3.662, 0.723, 21.033], [1.077, 3.201, 21.016], [3.661, 3.187, 21.034], [1.08, 0.736, 21.016]]}}], "notes_on_the_results": {"notes": ["the search could add or remove atoms at the chemical potentials given, as if from a reservoir, and the interface energy includes what that gained; had the two crystals been their only source, with pure elements left over, the same cells would give −2.61 J/m², or less if those elements reacted in turn"]}, "run_times": ["structure search with the learned potential PET-MAD, 2 runs (116 to 188 atoms): 1,434 to 1,714 s each on 16 vCPUs (AMD EPYC).", "r²SCAN relaxation in our DFT code, 2 runs (116 to 188 atoms): 423 to 565 s each on 16 vCPUs (AMD EPYC).", "r²SCAN single point in our DFT code, 2 runs (116 to 188 atoms): 236 to 948 s each on 16 vCPUs (AMD EPYC, Intel Xeon)."]}